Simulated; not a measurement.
{"formula": "CaMg3GeN4", "space_group": "Cm", "property": "band gap", "method": {"name": "HSE06, without phonons or spin–orbit coupling, but for the values that name the coupling", "program": "dft", "known_error": "In our tests on 150 semiconductors to which it gave 1 to 4 eV, HSE06 missed the measured gap by 0.3 eV on average, and was up to about 1 eV too narrow in ionic ones."}, "notes": ["Coordinates of k are in the reciprocal axes of the conventional cell."], "structure": {"cell": {"a": 11.378, "b": 3.296, "c": 8.249, "beta": 131.99}, "sites": [["Ca", "2a", 0, 0, 0], ["Mg", "2a", 0.1413, 0, 0.7886], ["Mg", "2a", 0.3381, 0, 0.5367], ["Mg", "2a", 0.7895, 0, 0.152], ["Ge", "2a", 0.5856, 0, 0.3785], ["N", "2a", 0.1395, 0, 0.5378], ["N", "2a", 0.3815, 0, 0.1127], ["N", "2a", 0.5566, 0, 0.8377], ["N", "2a", 0.7257, 0, 0.333]], "relaxed_in": "r²SCAN", "starting_structure": "a calculated one, made by putting other elements into a structure from the Materials Project or the Crystallography Open Database and relaxing it with the learned potential PET-OMat"}, "values": {"band_gap_eV": 2.32, "gap_type": "indirect, but nearly direct", "valence_top_at": "zone-boundary point k = (0, 0, 0.5)", "conduction_bottom_at": "Γ", "least_direct_gap_eV": 2.34, "least_direct_gap_at": "Γ", "band_gap_with_spin_orbit_eV": 2.32}, "ground_state": {"method": "r²SCAN", "program": "dft", "energy_above_hull_meV_per_atom": 47, "band_gap_eV": 1.61, "magnetic_order": "none"}, "notes_on_the_results": {"notes": ["Spin–orbit coupling doesn't change the gap in r²SCAN on this structure, and so is taken not to change HSE06's.", "The remaining notes are on the crystal's structure and ground state.", "The crystal lies 47 meV per atom above another structure of this formula, one built by analogy with a form of CaMg₃SiN₄, in space group I4_1/a."]}, "run_times": {"this_property": ["HSE06 single point with band energies (9 atoms, 81 k-points, bands at 4 k-points): 12 s on 16 vCPUs (AMD EPYC).", "r²SCAN+SOC single point with band energies (9 atoms, 81 k-points, with a search for the band edges over many further k-points): 16 s on 16 vCPUs (AMD EPYC).", "Together these used 7.5 vCPU-minutes.", "Of these, the runs added for a study of the band edges with spin–orbit coupling (methods run: r²SCAN+SOC) used 4.3 vCPU-minutes.", "A calculation may also rest on runs that weren't added for it."]}}